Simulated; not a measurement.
{"formula": "Sr6MnN5", "space_group": "P6_3/mcm", "property": "dielectric response", "method": {"name": "r²SCAN finite displacements for the vibrations and the Born charges, by forces and Berry phases, and HSE06 perturbation theory for the electronic permittivity, at 0 K, in its magnetic order and averaged over that order's domains", "program": "dft", "known_error": "In our tests of this method on magnetic insulators in which HSE06 gave a value, most of them with a U, the electronic permittivity was typically 5% from the measured one (12 crystals, whose mean errors reached 10%), and the static one typically 7% (15, many measured at room temperature, whose mean errors reached 21%)."}, "notes": ["Perturbation theory here doesn't take r²SCAN with spin, so the electronic permittivity is HSE06's, on the same structure.", "The indices and the reflectance, at normal incidence, hold well below the gap and above the vibrations, and the polarisability is by Clausius and Mossotti's relation. A single permittivity is a mean over directions, and the single index and the reflectance follow from the mean electronic permittivity. The principal indices are listed lowest first, and the birefringence is their spread.", "Tensors have x along a and y in the plane of a and b, and a Born tensor is that of the atom at its site's listed position, with a row for each direction of the field. An element's sites are numbered in the structure's order.", "The listed frequencies are harmonic, at Γ and transverse, with each degenerate set given once. Stability away from Γ wasn't calculated.", "The remaining notes are on the crystal's structure and ground state.", "r²SCAN can choose the wrong magnetic order, or give one to a crystal that really has none."], "caution": "Some of these results are doubtful; see the notes after them.", "structure": {"cell": {"a": 6.593, "c": 13.14}, "sites": [["Sr", "12k", 0.3943, 0, 0.1202], ["Mn", "2a", 0, 0, 0.25], ["N", "4d", "1/3", "2/3", 0], ["N", "6g", 0.7293, 0, 0.25]], "relaxed_in": "r²SCAN", "starting_structure": "a guess, made by putting other elements into another crystal's structure, and relaxing or resizing it with learned potentials"}, "values": {"static_permittivity": 14.8, "electronic_permittivity": 5.71, "ionic_permittivity": 9.11, "refractive_index": 2.39, "principal_refractive_indices": [2.3, 2.3, 2.559], "birefringence": 0.258, "reflectance_below_the_gap": 0.168, "electronic_polarisability_Å3_per_formula_unit": 36.1, "static_permittivity_tensor": [[14.1, 0, 0], [0, 14.1, 0], [0, 0, 16.3]], "electronic_permittivity_tensor": [[5.29, 0, 0], [0, 5.29, 0], [0, 0, 6.55]], "born_charges_e": [{"site": "Sr", "mean": 2.19, "tensor": [[2.28, 0, -0.23], [0, 2.07, 0], [-0.46, 0, 2.23]]}, {"site": "Mn", "mean": -0.24, "tensor": [[1.67, 0, 0], [0, 1.67, 0], [0, 0, -4.05]]}, {"site": "N1", "mean": -3.12, "tensor": [[-2.98, 0, 0], [0, -2.98, 0], [0, 0, -3.41]]}, {"site": "N2", "mean": -2.22, "tensor": [[-4.0, 0, 0], [0, -1.84, 0], [0, 0, -0.84]]}], "infrared_active_frequencies_cm-1": [66, 126, 144, 180, 187, 203, 303, 369, 425, 668], "permittivity_that_each_adds": [0.58, 0.79, 0.48, 2.17, 2.19, 0.01, 1.85, 0.08, 0.5, 0.48], "other_optical_frequencies_cm-1": [48, 64, 69, 86, 94, 95, 112, 114, 130, 132, 134, 144, 148, 159, 161, 163, 187, 189, 194, 196, 199, 207, 239, 251, 255, 258, 303, 304, 312, 325, 384, 414, 478, 668, 700, 702], "highest_polar_longitudinal_frequency_cm-1": 721}, "ground_state": {"method": "r²SCAN", "program": "dft", "energy_above_hull_meV_per_atom": 11, "magnetic_order": "antiferromagnetic"}, "notes_on_the_results": {"notes": ["Of the 9.11 that the ions add to the mean permittivity, 2.19 comes from the vibration at 187 cm⁻¹ (kinetic energy 47% Sr, 27% N and 26% Mn), 2.17 from that at 180 cm⁻¹ (57% N, 23% Sr and 20% Mn) and 1.85 from that at 303 cm⁻¹ (94% N). The lowest vibration that adds 0.1 or more is at 66 cm⁻¹ (89% Sr and 11% Mn), and adds 0.58. The polar vibrations' mean frequency, weighted by what each adds and taken over inverse squares, is 160 cm⁻¹.", "The lowest optical vibration's kinetic energy is 96% Sr, and the highest one's 100% N.", "Where the gap without exact exchange is narrow or closed, as it is here, HSE06's electronic permittivity can be far off.", "The structure's symmetry forbids piezoelectricity.", "For comparison, the crystal was relaxed again and calculated wholly in PBEsol, with a U of 3.9 eV on Mn. Its volume there is 2.3% smaller. Its gap on the k-mesh is then 1.15 eV. That gives a mean electronic permittivity of 6.56 and a static one of 16.1, with the lowest vibration at 46 cm⁻¹. That relaxation, and any run in PBEsol with phonons or Berry phases, count in this record's times, but not in its values.", "The remaining notes are on the crystal's structure and ground state.", "Without a U, the gap in r²SCAN of a compound with moments on an open d shell can be several times too narrow."]}, "run_times": {"this_property": ["r²SCAN finite-difference Γ-point phonons with their ground state (48 atoms, 24 k-points, spin-polarised): 26 min on 16 vCPUs (Intel Xeon).", "r²SCAN single point with Berry-phase polarisation, 24 runs (48 atoms, 72 k-points, spin-polarised): 50 s to 8.7 min each on 16 vCPUs, summing to 96 min.", "HSE06 single point (48 atoms, 8 k-points, spin-polarised): 2.0 min on 16 vCPUs (AMD EPYC).", "HSE06 DFPT permittivity and Born charges with their ground state (48 atoms, 8 k-points, further k-points of its own for the field's response, spin-polarised): 19 min on 32 vCPUs (Intel Xeon).", "PBEsol+U single point (48 atoms, 12 k-points, spin-polarised): 43 s on 4 vCPUs (AMD EPYC).", "PBEsol+U single point (48 atoms, 54 k-points, spin-polarised): 28 s on 16 vCPUs (AMD EPYC).", "PBEsol+U relaxation (48 atoms, 12 k-points, spin-polarised, 5 steps): 25 s on 16 vCPUs (AMD EPYC).", "PBEsol+U single point with band energies, 2 runs (48 atoms, 54 k-points, spin-polarised): 44 s (bands at 13 k-points) and 83 s (bands at 40 k-points) on 16 vCPUs (AMD EPYC).", "PBEsol+U DFPT Γ-point phonons, permittivity and Born charges with their ground state (48 atoms, 45 k-points, further k-points of its own for the field's response, spin-polarised): 11 min on 16 vCPUs (AMD EPYC).", "Together these used 47 vCPU-hours."]}}